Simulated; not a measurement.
{"material": "Pd5SnP", "space_group": "P4/mmm (123)", "method": "Plane-wave PAW DFT in our DFT code, on a perfect, fully ordered crystal, which may really be disordered, or stable only at another pressure or temperature. The main method, r²SCAN, relaxed it at 0 K within its space group, and searched its primitive cell for a lower electronic or magnetic state. Its Fermi surface is in r²SCAN, PBEsol, LAK (the meta-GGA of Lebeda, Aschebrock and Kümmel), HSE06 and r²SCAN with spin–orbit coupling, all from that structure and any moments, with no further search. Spin–orbit coupling is left out unless it's named. The interpolated bands were cut into sheets at a row of energies, for a thermal mean at 295 K, and Chambers's formula was summed over the electrons' semiclassical orbits on them, without magnetic breakdown. Except in any section on phonons, the scattering isn't calculated. Every state is assumed to have either the same mean free path λ or the same relaxation time, whose size then cancels from the weak-field Hall coefficient.", "definitions": "The Hall tensor R is that of E = (R B) × J, and is negative for electrons. Its mean is a third of its trace. The Hall density is 1/|eR|, from that mean, and counts the carriers only for a single round pocket. ρλ is the resistivity times an equal path, and its mean is that of the mean conductivity. The Hall mobility is the size of the mean R over the mean resistivity, so in an anisotropic metal it mixes directions. It's left out where the anisotropy is extreme, or puts it above the mobility for every choice of axes. The ballistic conductance is per area of the named plane. x lies along a, y in the plane of a and b, and z at right angles to both.", "tests": "Our tests, as shares of a Hall tensor's largest component (or of 0.5e-10 m³/C, if that is more), for assumed scattering: in the main method, finer meshes and sheets moved about 4,000 metals' tensors at 0 K by a median 0.3%, about one in 100 by over 10%, and the worst by 56%. Our own sum over the triangles stands in for the orbits where the usual sheets failed, where ρλ differs over tenfold between directions, or where the tensors at 0 and 295 K lie very far apart. In PBEsol, VASP with BoltzTraP2 repeated 131 cells of up to 8 atoms within a median 2.5% for equal paths and 5% for equal times, though a tenth were over about 20% off, and the worst 73%. The finer settings moved the mean transverse magnetoresistance at 100 T nm by a median 0.3% of itself and up to 20%, where it's over 0.001%. HSE06's k-mesh is twice as coarse as the others', and neither it nor the phonons' meshes were tested.", "lab_check": "Our Hall coefficients missed their lab check, which was fixed beforehand for equal paths. In 15 nonmagnetic compounds at room temperature, two of them silicides and none an aluminide, the main method's differed from the measured ones by a median 59%, with one sign wrong, and 5 of 14 elements' signs were wrong too. For equal times the compounds' differed by 57%, with no sign wrong. With the phonons' own scattering they differed by 39%, with no sign wrong, in the 14 that gave a value. Most of the measurements are of films or were read off figures, and three doubtful ones were left out. Other studies of three of our worst misses, which we looked for only afterwards, differ from those used by up to tenfold and lie nearer to ours, so these figures may overstate our errors up to twofold.", "series": ["Crystals in P4/mmm with 1 P, 1+4 Pd and 1 X in the primitive cell: Hall coefficients"], "doubts": ["Some of these results are doubtful; see the notes after them."], "with_the_phonons'_scattering": {"method": "The linearised Boltzmann equation was solved at 295 K, at each functional's own 0 K lattice and without spin–orbit coupling, with harmonic phonons and their couplings from density-functional perturbation theory. It leaves out thermal expansion, anharmonicity, defects and all other scattering. The mean free path is ρλ over the resistivity, averaged over three axes.", "by_method": {"r²SCAN": {"Hall_coefficient_1e-10_m3_C": {"field along a": 1.22, "field along c": -3.05, "mean": -0.205}, "resistivity_uohm_cm": {"along a": 21.0, "along c": 17.7, "mean": 19.8}, "mean_free_path_nm": 7.22, "cell_lengths_A": [3.959, 3.959, 6.967]}}, "the_resistivity's_lab_check": "This method missed its lab check. At room temperature the main method differed from the measured phonon-limited resistivities of 10 compounds by a factor of 1.6 on average (7 too low). Studies of one compound can differ by 70%. It differed from 16 less certain values, most of which include defects' resistance, by a factor of 1.9 on average (15 too low)."}, "Hall_coefficient_at_295_K_for_assumed_scattering_1e-10_m3_C": {"r²SCAN": {"equal_mean_free_paths": {"field along a": -0.966, "field along c": -2.97, "mean": -1.63}, "equal_relaxation_times": {"field along a": 1.92, "field along c": -1.02, "mean": 0.936}}, "PBEsol": {"equal_mean_free_paths": {"field along a": -0.831, "field along c": -3.26, "mean": -1.64}, "equal_relaxation_times": {"field along a": 1.98, "field along c": -1.29, "mean": 0.89}}, "LAK": {"equal_mean_free_paths": {"field along a": -0.839, "field along c": -2.89, "mean": -1.52}, "equal_relaxation_times": {"field along a": 1.96, "field along c": -0.82, "mean": 1.03}}, "HSE06": {"equal_mean_free_paths": {"field along a": -1.0, "field along c": -3.11, "mean": -1.7}, "equal_relaxation_times": {"field along a": 1.81, "field along c": -1.06, "mean": 0.854}}, "r²SCAN with spin–orbit coupling": {"equal_mean_free_paths": {"field along a": -0.624, "field along c": -3.08, "mean": -1.44}, "equal_relaxation_times": {"field along a": 2.19, "field along c": -0.387, "mean": 1.33}}}, "its_mean_for_equal_paths": {"sign": "All 5 methods with a value have it negative, though they share that assumption.", "range_across_methods_1e-10_m3_C": 0.26, "as_percent_of_their_mean_size": 16.0, "equal_times_give_the_opposite_sign_in": ["r²SCAN", "PBEsol", "LAK", "HSE06", "r²SCAN with spin–orbit coupling"]}, "by_band_in_r²SCAN_for_equal_paths": {"about": "The bands near the Fermi level, upwards in energy, but for those with next to no part. Two that a screw axis sticks together on a face of the zone count as one.", "bands": [{"percent_of_the_conductivity": 7.6, "part_of_the_mean_Hall_coefficient_1e-10_m3_C": 0.715}, {"percent_of_the_conductivity": 77.7, "part_of_the_mean_Hall_coefficient_1e-10_m3_C": -0.705}, {"percent_of_the_conductivity": 9.1, "part_of_the_mean_Hall_coefficient_1e-10_m3_C": -0.776}, {"percent_of_the_conductivity": 3.7, "part_of_the_mean_Hall_coefficient_1e-10_m3_C": -0.501}, {"percent_of_the_conductivity": 2.0, "part_of_the_mean_Hall_coefficient_1e-10_m3_C": -0.368}]}, "magnetoresistance": {"about": "The rise of the resistivity in a field, in % and to no finer than 0.001, for equal paths. It depends only on the field times the path. A mean is over fields and currents along x, y and z. These values have no lab check.", "transverse_mean": {"r²SCAN": {"100 T nm": 0.93, "1000 T nm": 36.0}, "PBEsol": {"100 T nm": 0.92, "1000 T nm": 34.0}, "LAK": {"100 T nm": 0.97, "1000 T nm": 36.0}, "HSE06": {"100 T nm": 0.93, "1000 T nm": 35.0}, "r²SCAN with spin–orbit coupling": {"100 T nm": 0.83, "1000 T nm": 34.0}}, "longitudinal_mean": {"r²SCAN": {"100 T nm": 0.6, "1000 T nm": 17.0}, "PBEsol": {"100 T nm": 0.56, "1000 T nm": 16.0}, "LAK": {"100 T nm": 0.59, "1000 T nm": 18.0}, "HSE06": {"100 T nm": 0.57, "1000 T nm": 16.0}, "r²SCAN with spin–orbit coupling": {"100 T nm": 0.54, "1000 T nm": 17.0}}, "in_r²SCAN_at_100_T_nm": {"field along x": {"current along x": 0.67, "current along y": 0.78, "current along z": 0.83}, "field along y": {"current along x": 0.78, "current along y": 0.67, "current along z": 0.83}, "field along z": {"current along x": 1.2, "current along y": 1.2, "current along z": 0.46}}}, "Fermi_surface": {"r²SCAN": {"rho_lambda_1e-16_ohm_m2": {"along a": 14.5, "along c": 14.0, "mean": 14.3}, "mean_speed_1e5_m_s": 6.2, "ballistic_conductance_1e15_S_m2": {"(001)": 0.537, "(100)": 0.488, "(110)": 0.547, "(101)": 0.517, "(111)": 0.533}}, "PBEsol": {"rho_lambda_1e-16_ohm_m2": {"along a": 15.3, "along c": 14.0, "mean": 14.9}, "mean_speed_1e5_m_s": 5.91, "ballistic_conductance_1e15_S_m2": {"(001)": 0.53, "(100)": 0.464, "(110)": 0.523, "(101)": 0.496, "(111)": 0.511}}, "LAK": {"rho_lambda_1e-16_ohm_m2": {"along a": 13.5, "along c": 14.1, "mean": 13.7}, "mean_speed_1e5_m_s": 6.18, "ballistic_conductance_1e15_S_m2": {"(001)": 0.539, "(100)": 0.521, "(110)": 0.578, "(101)": 0.545, "(111)": 0.561}}, "HSE06": {"rho_lambda_1e-16_ohm_m2": {"along a": 15.1, "along c": 13.8, "mean": 14.7}, "mean_speed_1e5_m_s": 7.39, "ballistic_conductance_1e15_S_m2": {"(001)": 0.538, "(100)": 0.468, "(110)": 0.53, "(101)": 0.504, "(111)": 0.518}}, "r²SCAN with spin–orbit coupling": {"rho_lambda_1e-16_ohm_m2": {"along a": 14.4, "along c": 14.5, "mean": 14.4}, "mean_speed_1e5_m_s": 6.05, "ballistic_conductance_1e15_S_m2": {"(001)": 0.523, "(100)": 0.485, "(110)": 0.549, "(101)": 0.512, "(111)": 0.533}}}, "at_0_K": {"Hall_coefficient_1e-10_m3_C": {"r²SCAN": {"equal_mean_free_paths": {"field along a": -1.21, "field along c": -2.57, "mean": -1.66}, "equal_relaxation_times": {"field along a": 1.88, "field along c": -0.982, "mean": 0.924}}}, "largest_change_of_a_component_with_finer_meshes_and_sheets_in_r²SCAN": {"equal_mean_free_paths": {"1e-10_m3_C": 0.004, "percent_of_the_largest_component": 0.2}, "equal_relaxation_times": {"1e-10_m3_C": 0.002, "percent_of_the_largest_component": 0.1}}}, "copper_calculated_likewise": {"Hall_coefficient_at_295_K_1e-10_m3_C": {"with_the_phonons'_scattering": {"r²SCAN": -0.399, "PBEsol": -0.389, "RPBE": -0.477}, "equal_mean_free_paths": {"r²SCAN": -0.357, "PBEsol": -0.358, "LAK": -0.35, "HSE06": -0.375}, "equal_relaxation_times": {"r²SCAN": -0.452, "PBEsol": -0.453, "LAK": -0.444, "HSE06": -0.472}}, "transverse_magnetoresistance_at_100_T_nm_percent": {"r²SCAN": 0.027, "PBEsol": 0.027, "LAK": 0.027, "HSE06": 0.028}}, "structure_in_r²SCAN": {"conventional_cell": {"lengths_A": [3.959, 3.959, 6.9672], "angles_deg": [90.0, 90.0, 90.0]}, "primitive_vectors_A": [[3.959, 0.0, 0.0], [0.0, 3.959, 0.0], [0.0, 0.0, 6.9672]], "fractional_sites": [["Pd", 0.0, 0.0, 0.0], ["Pd", 0.0, 0.5, 0.2988], ["Pd", 0.5, 0.0, 0.2988], ["Pd", 0.0, 0.5, 0.7012], ["Pd", 0.5, 0.0, 0.7012], ["Sn", 0.5, 0.5, 0.0], ["P", 0.0, 0.0, 0.5]]}, "notes_on_the_results": {"doubts": ["The mean Hall coefficient's sign depends on the scattering: r²SCAN's for equal paths is the opposite of that for equal times, and so may be wrong."]}, "run_times": ["r²SCAN relaxation of the crystal, with a search for lower electronic states, in our DFT code (7 atoms): 90 s on 32 vCPUs (AMD EPYC).", "r²SCAN Fermi sheets at 295 K, with their orbits in a magnetic field, in our DFT code (7 atoms): 93 s on 16 vCPUs (AMD EPYC).", "r²SCAN Fermi sheets at 0 K, with their orbits in a magnetic field, in our DFT code, 2 runs (7 atoms): 28 to 30 s each on 16 vCPUs (AMD EPYC, Intel Xeon).", "PBEsol Fermi sheets at 295 K, with their orbits in a magnetic field, in our DFT code (7 atoms): 72 s on 16 vCPUs (Intel Xeon).", "LAK Fermi sheets at 295 K, with their orbits in a magnetic field, in our DFT code (7 atoms): 60 s on 16 vCPUs (AMD EPYC).", "HSE06 Fermi sheets at 295 K, with their orbits in a magnetic field, in our DFT code (7 atoms): 229 s on 16 vCPUs (Intel Xeon).", "r²SCAN with spin–orbit coupling Fermi sheets at 295 K, with their orbits in a magnetic field, in our DFT code (7 atoms): 180 s on 16 vCPUs (Intel Xeon).", "r²SCAN phonons and their Hall coefficient, in our DFT code (7 atoms): 4,657 s on 32 vCPUs (Intel Xeon)."]}